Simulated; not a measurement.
{"film": "amorphous In–Ti oxide (In:Ti = 5:1)", "defect": "one added H", "series": "Added H atoms in amorphous In–Ti oxide (In:Ti = 5:1), from site to site", "method": "Plane-wave PAW DFT in our DFT code, at the one k-point (¼, ¼, ¼) and at the film's own fixed lattice. r²SCAN found the structures, with the middle of a smooth cutoff at 330 eV in the searches and then at 540 eV. HSE06, DD-PBE0 and HISS are single points at those structures, at 510 eV. DD-PBE0 has 1/ε∞ = 0.24 of exact exchange, by the film's calculated ε∞, and HISS is a double range-separated hybrid. An even number of electrons was relaxed without spin, and then tested for a lower magnetic state in r²SCAN, but in the hybrids' single points only at saddles with a narrow gap, and where Ti has about a fifth or more of r²SCAN's highest filled level. \"HSE06, relaxed\" is no single point, but has each structure converged again in HSE06. At each charge DFT relaxed starting structures about the site, and for a full shell that stayed there a learned potential proposed more. The lowest form at the site was taken, which needn't be the lowest in the cell. Where hops were searched, it then settled, step by step, into any lower minimum that it reaches with its electrons kept, either over less than 0.2 eV or, if that minimum is no hop away, by a way no higher than its lowest hop. Values are for the settled form unless they say otherwise. No search was made for single electrons on one or two Ti ions, which r²SCAN may not hold. H was searched throughout one sphere, of radius 3.5 Å about an O, so its forms lie at different places. At +1 it's a hydroxyl. At −1 it was searched as H⁻ on metal, and separately as a hydroxyl beside two electrons that metals trap within 4.2 Å of the H, and a level takes the lower of those in each method unless it says otherwise. That second search mostly began by drawing two metals together as the O between them made way, or by making room for a lone pair on any Sn, Sb or Ge. It had no learned potential, hops or settling, so how fast its form arises is unknown, and charge 0 wasn't started from it. A hop moves an O or H by over 1.5 Å to another site, or changes what an H is bonded to. It keeps any trapped electrons at every minimum and saddle on its way, and in r²SCAN has a barrier back of at least 0.15 eV. Its barrier is r²SCAN's highest saddle over the start, with no zero-point energy or correction for images. Where it has several, those within 0.1 eV of that one were tested too, and some lower ones, as where its prefactor is large. Its rate adds the waiting time over any of them that lengthens the wait by a quarter or more in some method. An untested one may still be the slowest. A rate is along that one way, and counts no time in any minimum but the start. A hop's end may fall further. A single hop may be undone, so these aren't the activation energies of diffusion. Climbing-image nudged elastic bands (NEBs) ran towards the likeliest neighbouring minima. A saddle was sought at each hump, and any that converged was relaxed down both sides, until saddles, or NEBs with no hump, joined the two ends, or a few rounds had run. The lowest hops found are given, with each sort of end in turn. Rates are from harmonic transition-state theory with quantum modes and no thermal expansion, times Skodje and Truhlar's tunnelling factor for a parabolic barrier. A prefactor is one saddle's rate divided by exp(−barrier/kT), so it includes the zero-point energy, which the barrier leaves out. Every method's rate has r²SCAN's prefactor, in which any other mode within 15 cm⁻¹ of zero counts as 15. The modes are the whole cell's, at the lower cutoff. Structures and charges are r²SCAN's. A metal counts as bonded to O and to H within 2.65 and 2.45 Å for In and 2.55 and 2.3 Å for Ti. A bond to O is broken or made if it passes that by 0.15 Å on both sides. Coordinates are in Å from the O, the vacant site, the H or the middle of two H.", "film's_making": "The film is modelled by 6 cubic and periodic cells of 155 atoms, with no surface and no hydrogen of their own. They're fully oxidised (In at +3, Ti at +4), so no cation dopes them, and they have no carriers. A learned potential cooled each from a melt, at 30 K/ps from 1,900 to 700 K, at no pressure. Its cations began mixed at random, and cells so small can't show whether they would separate. 1 more of this film's cells was dropped for beginning to crystallise. r²SCAN relaxed the cells to zero pressure, though a cube keeps a shear stress, mostly of 1 to 2 GPa, and aged them: it put a vacancy (neutral, and +2) or a proton at each O, or a hydride beside each metal atom, relaxed, undid that and relaxed again, and kept forms that were over 0.04 eV lower with no O–O or metal–metal bond. A wider search can still find lower ones. A sputtered or ALD film isn't made so, and its structure may differ.", "known_errors": "A random sample of defects was repeated, across some tens of amorphous oxides of In or Sn with various other cations. At the same structures, 55 r²SCAN barriers differed in VASP by 0.04 eV (root mean square; 5% of their mean). Against the RPA at the same structures, 227 barriers differed by 14% of their mean in r²SCAN, 8% in HSE06, 7% in DD-PBE0 and 18% in HISS (root mean squares). On average r²SCAN's were 7% lower, and HISS's 7% higher. The following tests are of the same methods in amorphous In–Ga–Zn oxides, and not in this film. At 34 sites r²SCAN's search was repeated with twice the effort and another seed. Of their 50 lowest barriers, 37 stayed within 0.05 eV. The rest moved by a median of 24%, and three several-fold, mostly as the defect began in another form. At the full cutoff and with opposite finite differences, 12 hops' r²SCAN prefactors moved by 0.08 of a decade (root mean square; 20%), but the harmonic approximation itself wasn't tested. Converged again in cells eight times as large, in r²SCAN at the lower cutoff, 61 barriers moved by 0.10 eV (root mean square; 12% of their mean), and most where the defect rearranges the film widely. Nine more had saddles whose filled level lay over r²SCAN's conduction edge or within 0.3 eV of it, and at least four of those ionised. Even with their electrons kept at the defect, the nine fell by 25% on average (17% in HSE06 at those structures), and two by over 75%. ", "lab_check": "Nothing that this method gives for defects in this film has been checked against measurements. Against six measured amorphous oxides with Sn or Mg, HSE06's gaps were on average 31% too narrow, and HISS's and DD-PBE0's 12 and 15% off (root mean squares). What follows is of the same method in oxides of In, Ga and Zn alone. We found no measurement of single hops in a film, or of H⁻'s, so only H⁺'s long-range diffusion was tested. For H⁺ in crystalline In₂O₃, HSE06's diffusivity at 450 °C was 6 times the measured one, within our bar of 30 times, but its activation energy was 44% (0.21 eV) too high, which misses our bar of 25%. In amorphous InGaZnO₄, HSE06's diffusivity (a geometric mean of eight cells) was off from four measured ones by a factor of 12 (from the logarithms' root mean square), within the bar of 30, being about 12 times too low at 100 °C and 19 times too high at 400. Its activation energy was 54% (0.44 eV) over the slope through those four, which misses the bar of 25%, and the other methods' were 46 to 68% over. The search was widened after the first comparison, in which HSE06 had a factor of 14 and 61%. The four are from one study, by way of a later paper's figure, of films rich in H whose ratio we took to be 1:1:1, and don't lie on one line: deuterium's slope up to 200 °C is 0.89 eV, and H's from 300 °C is 1.29. In crystalline ZnO, where we set no bar as measured slopes disagree, HSE06's diffusivity at 300 °C was about 85 times two measured ones, which traps may lower. Models of films' anneals and transistors' drift that were built on like calculations have missed their tests against measurements.", "cell": {"atoms": "In50 Ti10 O95", "side_Å": 12.68, "film's_density_g/cm³": 6.37}, "site": "cell 6, site 84, an O that was chosen at random, apart from its cell's others", "charges": [{"charge": "+1", "start": {"hydrogen_is": "a hydroxyl", "hydrogen": [{"nearest_O_Å": 0.999, "next_O_Å": 1.58, "between_those_O_Å": 2.57, "nearest_O's_metals": "Ti at 2.11 Å (5 O), In at 2.22 Å (5 O), In at 2.32 Å (6 O)", "Bader_charge_e": 0.61}]}, "search": "31 relaxations at neighbouring places, 46 NEBs and 50 saddles, after pooling with another search in this cell", "hops": [{"hop": "the proton moves to another O", "saddles_on_the_way": 1, "H_moves_Å": [1.39], "film's_change": {"furthest_move": "O by 1.87 Å", "move_over_0.5_Å": "4 O, 1 In and 1 Ti", "bonds_broken": "2 In–O", "bonds_made": "2 In–O and 2 Ti–O"}, "saddle": {"its_unstable_mode_moves_most": "O", "hydrogen": [{"nearest_O_Å": 1.026, "next_O_Å": 1.54, "between_those_O_Å": 2.53, "nearest_O's_metals": "Ti at 1.95 Å (4 O), In at 2.28 Å (6 O), In at 2.40 Å (6 O)", "Bader_charge_e": 0.63}], "moving_O's_metals": "Ti at 1.80 Å (6 O), Ti at 1.89 Å (5 O)", "atoms_within_3.5_Å_of_the_moving_O_xyz": "O 0.00 0.00 0.00; Ti 1.53 -0.28 -0.91; Ti -1.83 0.17 0.43; O -1.47 -1.53 1.39; O -2.17 0.68 -1.26; O 2.22 1.37 0.01; O 2.18 -1.54 0.13; In 0.66 -2.25 1.42; Ti 1.91 1.27 1.78; O -2.00 1.47 1.65; O 1.35 -0.61 2.60; O 1.08 -1.55 -2.39; O 1.33 1.02 -2.56; O 0.30 1.80 2.89", "imaginary_wavenumber_cm⁻¹": 70}, "end": {"hydrogen_is": "a hydroxyl", "hydrogen": [{"nearest_O_Å": 0.983, "next_O_Å": 1.9, "between_those_O_Å": 2.74, "nearest_O's_metals": "Ti at 1.98 Å (4 O), In at 2.32 Å (6 O), In at 2.40 Å (5 O)", "Bader_charge_e": 0.63}]}, "end_over_the_start_eV": {"r²SCAN": 0.49, "HSE06": 0.62, "DD-PBE0": 0.61, "HISS": 0.67, "HSE06, relaxed": 0.64}, "barrier_eV": {"r²SCAN": 0.7, "HSE06": 0.78, "DD-PBE0": 0.78, "HISS": 0.88, "HSE06, relaxed": 0.82}, "barrier's_range_across_methods": {"eV": 0.18, "percent_of_their_mean": 22}, "zero-point_change_eV": -0.07, "rates": {"100 °C": {"prefactor_THz": 80.0, "log10_of_the_rate_per_second": {"r²SCAN": 4.4, "HSE06": 3.4, "DD-PBE0": 3.4, "HISS": 2.0, "HSE06, relaxed": 2.9}, "range_in_decades": 2.4, "H's_rate_over_D's": 1.4}, "250 °C": {"prefactor_THz": 54.0, "log10_of_the_rate_per_second": {"r²SCAN": 6.9, "HSE06": 6.2, "DD-PBE0": 6.3, "HISS": 5.3, "HSE06, relaxed": 5.9}, "range_in_decades": 1.7, "H's_rate_over_D's": 1.2}, "400 °C": {"prefactor_THz": 45.0, "log10_of_the_rate_per_second": {"r²SCAN": 8.4, "HSE06": 7.8, "DD-PBE0": 7.8, "HISS": 7.1, "HSE06, relaxed": 7.5}, "range_in_decades": 1.3, "H's_rate_over_D's": 1.2}}}, {"hop": "the proton moves to another O", "saddles_on_the_way": 2, "at_the_highest": "H turns on its O", "H_moves_Å": [3.21], "film's_change": {"furthest_move": "O by 1.86 Å", "move_over_0.5_Å": "4 O and 1 In", "bonds_broken": "2 In–O", "bonds_made": "2 In–O and 2 Ti–O"}, "saddle": {"its_unstable_mode_moves_most": "H", "hydrogen": [{"nearest_O_Å": 0.968, "next_O_Å": 2.01, "between_those_O_Å": 2.88, "nearest_O's_metals": "Ti at 2.09 Å (5 O), In at 2.12 Å (5 O)", "Bader_charge_e": 0.58}], "atoms_within_3.5_Å_of_the_moving_H_xyz": "H 0.00 0.00 0.00; O -0.46 0.77 -0.37; O 1.16 -0.78 1.44; In 2.22 0.06 -0.42; O 1.20 -1.62 -1.23; O -1.89 -1.21 0.86; In -2.25 -0.22 -0.94; In -0.71 -0.38 2.38; O -1.13 1.72 2.08; Ti -0.80 2.51 -1.47; O 0.65 1.65 -2.48; O 2.37 1.83 0.73; In 1.72 -2.64 0.57; In 0.94 2.38 2.23; O -1.44 -0.62 -3.10", "imaginary_wavenumber_cm⁻¹": 272}, "end": {"hydrogen_is": "a hydroxyl", "hydrogen": [{"nearest_O_Å": 0.977, "next_O_Å": 2.24, "between_those_O_Å": 3.2, "nearest_O's_metals": "In at 2.21 Å (5 O), In at 2.32 Å (6 O), In at 2.32 Å (6 O)", "Bader_charge_e": 0.57}]}, "end_over_the_start_eV": {"r²SCAN": 0.15, "HSE06": 0.29, "DD-PBE0": 0.28, "HISS": 0.33, "HSE06, relaxed": 0.32}, "barrier_eV": {"r²SCAN": 0.84, "HSE06": 0.85, "DD-PBE0": 0.85, "HISS": 0.86, "HSE06, relaxed": 0.85}, "barrier's_range_across_methods": {"eV": 0.02, "percent_of_their_mean": 2}, "zero-point_change_eV": -0.04, "other_saddles_that_slow_it": [{"over_r²SCAN's_highest_eV": {"r²SCAN": 0.0, "HSE06": 0.12, "DD-PBE0": 0.11, "HISS": 0.19}, "imaginary_wavenumber_cm⁻¹": 765, "zero-point_change_eV": -0.17, "prefactor_THz": {"100 °C": 2100.0, "250 °C": 570.0, "400 °C": 300.0}}], "rates": {"100 °C": {"prefactor_THz": 36.0, "log10_of_the_rate_per_second": {"r²SCAN": 2.2, "HSE06": 1.9, "DD-PBE0": 1.9, "HISS": 1.1, "HSE06, relaxed": 1.8}, "range_in_decades": 1.1, "H's_rate_over_D's": 1.3}, "250 °C": {"prefactor_THz": 33.0, "log10_of_the_rate_per_second": {"r²SCAN": 5.4, "HSE06": 5.1, "DD-PBE0": 5.1, "HISS": 4.5, "HSE06, relaxed": 5.1}, "range_in_decades": 0.9, "H's_rate_over_D's": 1.2}, "400 °C": {"prefactor_THz": 33.0, "log10_of_the_rate_per_second": {"r²SCAN": 7.2, "HSE06": 6.9, "DD-PBE0": 6.9, "HISS": 6.5, "HSE06, relaxed": 6.9}, "range_in_decades": 0.7, "H's_rate_over_D's": 1.2}}, "notes": ["Its rates, and H's over D's (in r²SCAN), count the other saddle given too, while the barrier and the prefactor beside them are those of r²SCAN's highest alone. A height over it is from single points at both saddles, as the search left them, with spin tested only at a narrow gap. Relaxed HSE06 takes HSE06's."]}, {"hop": "the proton moves to another O", "saddles_on_the_way": 1, "H_moves_Å": [2.6], "film's_change": {"furthest_move": "O by 1.83 Å", "move_over_0.5_Å": "5 O, 1 In and 1 Ti", "bonds_broken": "3 In–O", "bonds_made": "2 In–O and 2 Ti–O"}, "saddle": {"its_unstable_mode_moves_most": "H", "hydrogen": [{"nearest_O_Å": 1.187, "next_O_Å": 1.25, "between_those_O_Å": 2.43, "nearest_O's_metals": "Ti at 1.98 Å (5 O), In at 2.13 Å (5 O), In at 2.57 Å (6 O)", "Bader_charge_e": 0.61}], "atoms_within_3.5_Å_of_the_moving_H_xyz": "H 0.00 0.00 0.00; O -0.45 0.63 -0.90; O 0.69 -0.58 0.87; In 2.07 0.13 -0.77; In -0.95 -0.41 2.22; O -2.18 -1.13 0.73; In -2.37 -0.24 -1.14; O 1.26 -1.70 -1.59; O -1.29 1.71 1.78; O 2.33 1.75 0.60; In 1.55 -2.53 0.37; Ti -0.84 2.48 -1.48; In 0.79 2.34 1.96; O 1.11 2.57 -1.66; O 0.55 0.57 3.36", "imaginary_wavenumber_cm⁻¹": 866}, "end": {"hydrogen_is": "a hydroxyl", "hydrogen": [{"nearest_O_Å": 0.982, "next_O_Å": 1.93, "between_those_O_Å": 2.68, "nearest_O's_metals": "In at 2.20 Å (5 O), In at 2.26 Å (6 O), In at 2.27 Å (6 O)", "Bader_charge_e": 0.59}]}, "end_over_the_start_eV": {"r²SCAN": 0.54, "HSE06": 0.67, "DD-PBE0": 0.66, "HISS": 0.75, "HSE06, relaxed": 0.68}, "barrier_eV": {"r²SCAN": 1.03, "HSE06": 1.19, "DD-PBE0": 1.18, "HISS": 1.38, "HSE06, relaxed": 1.19}, "barrier's_range_across_methods": {"eV": 0.35, "percent_of_their_mean": 29}, "zero-point_change_eV": -0.18, "rates": {"100 °C": {"prefactor_THz": 9200.0, "log10_of_the_rate_per_second": {"r²SCAN": 2.0, "HSE06": -0.1, "DD-PBE0": 0.0, "HISS": -2.7, "HSE06, relaxed": -0.2}, "range_in_decades": 4.7, "H's_rate_over_D's": 4.3}, "250 °C": {"prefactor_THz": 2100.0, "log10_of_the_rate_per_second": {"r²SCAN": 5.4, "HSE06": 3.9, "DD-PBE0": 4.0, "HISS": 2.0, "HSE06, relaxed": 3.8}, "range_in_decades": 3.4, "H's_rate_over_D's": 2.7}, "400 °C": {"prefactor_THz": 1000.0, "log10_of_the_rate_per_second": {"r²SCAN": 7.3, "HSE06": 6.1, "DD-PBE0": 6.2, "HISS": 4.7, "HSE06, relaxed": 6.1}, "range_in_decades": 2.6, "H's_rate_over_D's": 2.2}}, "notes": ["Its prefactor is unusually large, as the modes are much softer at the saddle. The harmonic rate may be too high."]}, {"hop": "the proton moves to another O", "saddles_on_the_way": 3, "at_the_highest": "a rearrangement on the way", "H_moves_Å": [2.66], "film's_change": {"furthest_move": "O by 1.97 Å", "move_over_0.5_Å": "4 O and 1 Ti", "bonds_broken": "1 In–O", "bonds_made": "1 In–O and 2 Ti–O"}, "saddle": {"its_unstable_mode_moves_most": "O", "hydrogen": [{"nearest_O_Å": 0.984, "next_O_Å": 1.63, "between_those_O_Å": 2.45, "nearest_O's_metals": "Ti at 1.97 Å (6 O), Ti at 2.11 Å (5 O)", "Bader_charge_e": 0.57}], "moving_O's_metals": "Ti at 1.97 Å (6 O), Ti at 2.11 Å (5 O)", "atoms_within_3.5_Å_of_the_moving_O_xyz": "O 0.00 0.00 0.00; H -0.21 -0.92 0.27; Ti 1.76 -0.38 -0.80; Ti -2.01 0.07 0.64; O -1.32 -1.70 1.18; O 2.24 1.26 0.19; O -2.29 0.64 -1.04; O 2.10 -1.65 0.33; O 1.35 0.93 -2.43; Ti 1.89 1.13 1.97; O 1.12 -1.65 -2.23; O -2.04 1.37 1.85; O 1.26 -0.74 2.77; In 0.76 -2.53 1.70; O -0.36 2.84 -1.68; O 0.28 1.71 3.03", "imaginary_wavenumber_cm⁻¹": 68}, "end": {"hydrogen_is": "a hydroxyl", "hydrogen": [{"nearest_O_Å": 0.973, "next_O_Å": 1.81, "between_those_O_Å": 2.7, "nearest_O's_metals": "Ti at 2.04 Å (6 O), Ti at 2.12 Å (6 O)", "Bader_charge_e": 0.57}]}, "end_over_the_start_eV": {"r²SCAN": 0.86, "HSE06": 0.96, "DD-PBE0": 0.95, "HISS": 1.05, "HSE06, relaxed": 0.96}, "barrier_eV": {"r²SCAN": 1.06, "HSE06": 1.09, "DD-PBE0": 1.09, "HISS": 1.13, "HSE06, relaxed": 1.13}, "barrier's_range_across_methods": {"eV": 0.07, "percent_of_their_mean": 7}, "zero-point_change_eV": -0.04, "rates": {"100 °C": {"prefactor_THz": 11.0, "log10_of_the_rate_per_second": {"r²SCAN": -1.3, "HSE06": -1.6, "DD-PBE0": -1.7, "HISS": -2.3, "HSE06, relaxed": -2.2}, "range_in_decades": 1.0, "H's_rate_over_D's": 1.0}, "250 °C": {"prefactor_THz": 10.0, "log10_of_the_rate_per_second": {"r²SCAN": 2.8, "HSE06": 2.5, "DD-PBE0": 2.5, "HISS": 2.1, "HSE06, relaxed": 2.1}, "range_in_decades": 0.7, "H's_rate_over_D's": 1.0}, "400 °C": {"prefactor_THz": 9.8, "log10_of_the_rate_per_second": {"r²SCAN": 5.0, "HSE06": 4.8, "DD-PBE0": 4.8, "HISS": 4.5, "HSE06, relaxed": 4.5}, "range_in_decades": 0.6, "H's_rate_over_D's": 1.0}}}]}, {"charge": "−1", "start": {"hydrogen_is": "H on metal", "hydrogen": [{"nearest_O_Å": 2.415, "its_metals": "In at 1.90 Å (5 O), In at 1.97 Å (5 O)", "Bader_charge_e": -0.51}]}, "search": "43 relaxations at neighbouring places, 22 NEBs and 26 saddles", "ionising": "It can give electrons to the conduction band, as it becomes a hydroxyl. In r²SCAN the lowest such way found has its top 1.27 eV over the start. That is only an upper bound, and has no rate, since the band lies well over its true edge at this k-point.", "hops": [{"hop": "H moves among the metals", "saddles_on_the_way": 1, "H_moves_Å": [2.03], "film's_change": {"furthest_move": "O by 1.85 Å", "move_over_0.5_Å": "3 O", "bonds_broken": "3 In–O", "bonds_made": "3 In–O"}, "saddle": {"its_unstable_mode_moves_most": "O", "hydrogen": [{"nearest_O_Å": 2.358, "its_metals": "In at 1.81 Å (5 O), In at 2.24 Å (5 O)", "Bader_charge_e": -0.46}], "moving_O's_metals": "In at 2.04 Å (5 O), In at 2.12 Å (5 O), In at 2.33 Å (6 O)", "atoms_within_3.5_Å_of_the_moving_O_xyz": "O 0.00 0.00 0.00; In -1.46 -1.41 -0.09; In 2.05 -0.47 0.19; In 0.03 2.26 0.56; O 1.86 1.37 1.33; O 0.16 2.33 -1.52; O -2.15 0.61 -1.72; In -0.39 0.45 -2.80; O 1.49 -2.47 0.46; O -0.83 1.69 2.42; O 0.17 -1.63 -2.63; O -3.17 -0.29 0.78; O -1.18 -2.58 1.66; In 0.92 0.58 3.14; O 3.00 0.49 -1.45; O -2.04 2.71 0.21", "imaginary_wavenumber_cm⁻¹": 67}, "end": {"hydrogen_is": "H on metal", "hydrogen": [{"nearest_O_Å": 2.423, "its_metals": "In at 1.93 Å (6 O), Ti at 1.98 Å (4 O)", "Bader_charge_e": -0.53}]}, "end_over_the_start_eV": {"r²SCAN": 0.07, "HSE06": 0.09, "DD-PBE0": 0.08, "HISS": 0.15, "HSE06, relaxed": 0.07}, "barrier_eV": {"r²SCAN": 0.32, "HSE06": 0.33, "DD-PBE0": 0.32, "HISS": 0.39, "HSE06, relaxed": 0.31}, "barrier's_range_across_methods": {"eV": 0.08, "percent_of_their_mean": 24}, "zero-point_change_eV": -0.02, "rates": {"100 °C": {"prefactor_THz": 22.0, "log10_of_the_rate_per_second": {"r²SCAN": 8.9, "HSE06": 8.9, "DD-PBE0": 9.0, "HISS": 8.0, "HSE06, relaxed": 9.1}, "range_in_decades": 1.1, "H's_rate_over_D's": 1.0}, "250 °C": {"prefactor_THz": 21.0, "log10_of_the_rate_per_second": {"r²SCAN": 10.2, "HSE06": 10.2, "DD-PBE0": 10.3, "HISS": 9.5, "HSE06, relaxed": 10.3}, "range_in_decades": 0.8, "H's_rate_over_D's": 1.0}, "400 °C": {"prefactor_THz": 21.0, "log10_of_the_rate_per_second": {"r²SCAN": 10.9, "HSE06": 10.9, "DD-PBE0": 10.9, "HISS": 10.4, "HSE06, relaxed": 11.0}, "range_in_decades": 0.6, "H's_rate_over_D's": 1.0}}}, {"hop": "H moves among the metals", "saddles_on_the_way": 1, "H_moves_Å": [1.87], "film's_change": {"furthest_move": "O by 2.08 Å", "move_over_0.5_Å": "3 O", "bonds_broken": "3 In–O and 1 Ti–O", "bonds_made": "4 In–O"}, "saddle": {"its_unstable_mode_moves_most": "O", "hydrogen": [{"nearest_O_Å": 2.364, "its_metals": "Ti at 1.74 Å (4 O), In at 1.97 Å (5 O)", "Bader_charge_e": -0.48}], "moving_O's_metals": "In at 2.00 Å (5 O), In at 2.04 Å (6 O), In at 2.59 Å (6 O)", "atoms_within_3.5_Å_of_the_moving_O_xyz": "O 0.00 0.00 0.00; In 1.87 0.03 -0.73; In -0.07 0.05 2.04; H 0.96 1.02 -2.17; In -0.65 -1.95 -1.57; O -1.48 -0.06 -2.17; O -2.17 0.42 1.65; In -2.75 0.43 -0.46; O -2.16 -1.94 -0.08; Ti -0.61 1.74 -2.33; O -1.80 2.31 -0.89; O 1.26 -1.44 -2.41; O -0.13 -2.35 2.06; O -0.12 2.30 2.15; O 2.90 1.03 1.08; In -0.20 3.25 0.26; O 2.83 -1.79 -0.09; O 1.78 -0.87 2.71", "imaginary_wavenumber_cm⁻¹": 96}, "end": {"hydrogen_is": "H on metal", "hydrogen": [{"nearest_O_Å": 2.297, "its_metals": "Ti at 1.74 Å (4 O), In at 1.93 Å (5 O)", "Bader_charge_e": -0.47}]}, "end_over_the_start_eV": {"r²SCAN": 0.35, "HSE06": 0.25, "DD-PBE0": 0.25, "HISS": 0.26, "HSE06, relaxed": 0.23}, "barrier_eV": {"r²SCAN": 0.99, "HSE06": 0.97, "DD-PBE0": 0.97, "HISS": 1.03, "HSE06, relaxed": 0.95}, "barrier's_range_across_methods": {"eV": 0.08, "percent_of_their_mean": 9}, "zero-point_change_eV": 0.01, "rates": {"100 °C": {"prefactor_THz": 7.0, "log10_of_the_rate_per_second": {"r²SCAN": -0.5, "HSE06": -0.3, "DD-PBE0": -0.2, "HISS": -1.1, "HSE06, relaxed": 0.1}, "range_in_decades": 1.1, "H's_rate_over_D's": 0.8}, "250 °C": {"prefactor_THz": 8.5, "log10_of_the_rate_per_second": {"r²SCAN": 3.4, "HSE06": 3.6, "DD-PBE0": 3.6, "HISS": 3.0, "HSE06, relaxed": 3.8}, "range_in_decades": 0.8, "H's_rate_over_D's": 0.9}, "400 °C": {"prefactor_THz": 9.4, "log10_of_the_rate_per_second": {"r²SCAN": 5.6, "HSE06": 5.7, "DD-PBE0": 5.7, "HISS": 5.3, "HSE06, relaxed": 5.9}, "range_in_decades": 0.6, "H's_rate_over_D's": 0.9}}}]}], "note_on_the_runs": "A run of rough relaxations has up to four, with the time of all and the steps of the longest.", "run_times": ["rough r²SCAN relaxations of a search, in our DFT code, 21 runs (156 atoms): 188 to 3,064 s each on 4 vCPUs (AMD EPYC, Intel Xeon).", "rough r²SCAN bands, with their saddles and descents, in our DFT code, 68 runs (156 atoms): 148 to 10,052 s each on 4 vCPUs (AMD EPYC, Intel Xeon).", "r²SCAN saddle search and single point, in our DFT code, 8 runs (156 atoms): 321 to 580 s each on 8 vCPUs (AMD EPYC, Intel Xeon).", "a rough r²SCAN saddle and its descents, in our DFT code (156 atoms): 247 s on 4 vCPUs (AMD EPYC).", "single points in HSE06, DD-PBE0, HISS, with the search for lower states, in our DFT code, 12 runs (156 atoms): 41 to 93 s each on one H100.", "HSE06 saddle search and single point, in our DFT code, 6 runs (156 atoms): 29 to 48 s each on one H100.", "r²SCAN relaxation and single point, in our DFT code, 6 runs (156 atoms): 250 to 492 s each on 8 vCPUs (AMD EPYC, Intel Xeon).", "HSE06 relaxation and single point, in our DFT code, 6 runs (156 atoms): 22 to 38 s each on one H100.", "the whole cell's rough r²SCAN force constants, by finite differences, in our DFT code, 9 runs (156 atoms): 141 to 185 s each on one H100.", "single points in r²SCAN, HSE06, DD-PBE0, HISS, with the search for lower states, in our DFT code, 2 runs (156 atoms): 54 to 74 s each on one H100."]}